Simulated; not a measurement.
{"formula": "Ca2In2O5", "space_group": "Ima2", "property": "infrared spectrum", "method": {"name": "r²SCAN, from the harmonic vibrations at Γ and the Born charges", "program": "dft", "known_error": "In our tests of r²SCAN on 200 measured infrared and Raman lines of 41 crystals, half of the frequencies were within 1.6% and nine in ten within 7%, soft ones worst, but no intensity was compared with a measurement."}, "notes": ["By symmetry, the optical modes are 12A2, seen in Raman spectra alone; and 13A1 + 12B1 + 14B2, seen in both Raman and infrared spectra.", "Only a few kinds of bond are examined in naming a mode's motion, so it may also stretch others.", "The lines are at their harmonic, transverse frequencies. Stability away from Γ wasn't calculated. Intensities are areas, averaged over directions and for a mole of the formula as it's written. A relative one has the largest as 100, and is null where symmetry forbids the line. Brackets give the direction of the field that is absorbed. Only the main shares of the kinetic energy are given.", "The remaining notes are on the crystal's structure and ground state.", "The gap of an oxide of Zn, Cd, In or tetravalent Sn in r²SCAN is often half the real one."], "caution": "Some of these results are doubtful; see the notes after them.", "structure": {"cell": {"a": 15.039, "b": 5.889, "c": 5.76}, "sites": [["Ca", "8c", 0.1103, 0.0164, 0], ["In", "4a", 0, 0, 0.4731], ["In", "4b", 0.25, 0.547, 0.0196], ["O", "4b", 0.25, 0.619, 0.38], ["O", "8c", 0.0335, 0.7393, 0.2292], ["O", "8c", 0.1395, 0.1137, 0.4018]], "relaxed_in": "r²SCAN", "starting_structure": "a guess, made by putting other elements into another crystal's structure, and relaxing or resizing it with learned potentials"}, "values": {"infrared_active_lines": 39, "strongest_line_cm-1": 286, "its_intensity_km_per_mol": 1154, "total_intensity_km_per_mol": 5819, "highest_polar_longitudinal_frequency_cm-1": 670, "lines": [{"frequency_cm-1": 35, "symmetry": "B1 (∥ a)", "relative_intensity": 0, "raman_active": true, "kinetic_energy": "O 71%, Ca 28%"}, {"frequency_cm-1": 103, "symmetry": "A1 (∥ c)", "relative_intensity": 0, "raman_active": true, "kinetic_energy": "In 58%, O 21%, Ca 21%"}, {"frequency_cm-1": 107, "symmetry": "A1 (∥ c)", "relative_intensity": 0, "raman_active": true, "kinetic_energy": "In 85%"}, {"frequency_cm-1": 107, "symmetry": "B2 (∥ b)", "relative_intensity": 2, "raman_active": true, "kinetic_energy": "In 78%"}, {"frequency_cm-1": 111, "symmetry": "A2", "relative_intensity": null, "raman_active": true, "kinetic_energy": "Ca 36%, In 35%, O 29%"}, {"frequency_cm-1": 132, "symmetry": "B2 (∥ b)", "relative_intensity": 0, "raman_active": true, "kinetic_energy": "In 59%, Ca 31%"}, {"frequency_cm-1": 135, "symmetry": "B1 (∥ a)", "relative_intensity": 10, "raman_active": true, "kinetic_energy": "In 49%, O 27%, Ca 24%"}, {"frequency_cm-1": 144, "symmetry": "A2", "relative_intensity": null, "raman_active": true, "kinetic_energy": "In 75%, Ca 16%"}, {"frequency_cm-1": 147, "symmetry": "B2 (∥ b)", "relative_intensity": 0, "raman_active": true, "kinetic_energy": "In 76%, Ca 20%"}, {"frequency_cm-1": 151, "symmetry": "B1 (∥ a)", "relative_intensity": 7, "raman_active": true, "kinetic_energy": "In 58%, Ca 32%"}, {"frequency_cm-1": 165, "symmetry": "A2", "relative_intensity": null, "raman_active": true, "kinetic_energy": "Ca 72%"}, {"frequency_cm-1": 167, "symmetry": "B2 (∥ b)", "relative_intensity": 2, "raman_active": true, "kinetic_energy": "Ca 60%, In 34%"}, {"frequency_cm-1": 178, "symmetry": "B1 (∥ a)", "relative_intensity": 0, "raman_active": true, "kinetic_energy": "Ca 47%, In 35%, O 18%"}, {"frequency_cm-1": 192, "symmetry": "A1 (∥ c)", "relative_intensity": 2, "raman_active": true, "kinetic_energy": "Ca 53%, In 26%, O 20%"}, {"frequency_cm-1": 198, "symmetry": "B2 (∥ b)", "relative_intensity": 5, "raman_active": true, "kinetic_energy": "O 55%, Ca 27%, In 18%"}, {"frequency_cm-1": 202, "symmetry": "B1 (∥ a)", "relative_intensity": 0, "raman_active": true, "kinetic_energy": "Ca 55%, O 33%"}, {"frequency_cm-1": 202, "symmetry": "A2", "relative_intensity": null, "raman_active": true, "kinetic_energy": "Ca 83%"}, {"frequency_cm-1": 209, "symmetry": "A1 (∥ c)", "relative_intensity": 35, "raman_active": true, "kinetic_energy": "Ca 58%, O 29%"}, {"frequency_cm-1": 229, "symmetry": "B2 (∥ b)", "relative_intensity": 2, "raman_active": true, "kinetic_energy": "Ca 55%, O 25%, In 20%"}, {"frequency_cm-1": 234, "symmetry": "A1 (∥ c)", "relative_intensity": 2, "raman_active": true, "kinetic_energy": "O 76%, Ca 20%"}, {"frequency_cm-1": 235, "symmetry": "B2 (∥ b)", "relative_intensity": 3, "raman_active": true, "kinetic_energy": "Ca 45%, O 38%, In 17%"}, {"frequency_cm-1": 244, "symmetry": "A2", "relative_intensity": null, "raman_active": true, "kinetic_energy": "O 64%, Ca 35%"}, {"frequency_cm-1": 245, "symmetry": "A1 (∥ c)", "relative_intensity": 30, "raman_active": true, "kinetic_energy": "O 60%, Ca 21%, In 19%"}, {"frequency_cm-1": 246, "symmetry": "B1 (∥ a)", "relative_intensity": 0, "raman_active": true, "kinetic_energy": "O 74%"}, {"frequency_cm-1": 260, "symmetry": "A2", "relative_intensity": null, "raman_active": true, "kinetic_energy": "O 64%, In 29%"}, {"frequency_cm-1": 284, "symmetry": "A1 (∥ c)", "relative_intensity": 16, "raman_active": true, "kinetic_energy": "Ca 47%, O 42%"}, {"frequency_cm-1": 286, "symmetry": "B1 (∥ a)", "relative_intensity": 100, "raman_active": true, "kinetic_energy": "O 62%, Ca 27%"}, {"frequency_cm-1": 300, "symmetry": "B2 (∥ b)", "relative_intensity": 66, "raman_active": true, "kinetic_energy": "O 72%, Ca 21%"}, {"frequency_cm-1": 303, "symmetry": "A2", "relative_intensity": null, "raman_active": true, "kinetic_energy": "O 56%, In 29%, Ca 15%"}, {"frequency_cm-1": 304, "symmetry": "B1 (∥ a)", "relative_intensity": 3, "raman_active": true, "kinetic_energy": "Ca 47%, In 44%"}, {"frequency_cm-1": 315, "symmetry": "A1 (∥ c)", "relative_intensity": 13, "raman_active": true, "kinetic_energy": "O 61%, Ca 38%"}, {"frequency_cm-1": 332, "symmetry": "B2 (∥ b)", "relative_intensity": 0, "raman_active": true, "kinetic_energy": "O 85%"}, {"frequency_cm-1": 342, "symmetry": "A2", "relative_intensity": null, "raman_active": true, "kinetic_energy": "O 77%, Ca 20%"}, {"frequency_cm-1": 347, "symmetry": "A1 (∥ c)", "relative_intensity": 11, "raman_active": true, "kinetic_energy": "O 78%"}, {"frequency_cm-1": 355, "symmetry": "B2 (∥ b)", "relative_intensity": 43, "raman_active": true, "kinetic_energy": "O 88%"}, {"frequency_cm-1": 361, "symmetry": "B1 (∥ a)", "relative_intensity": 0, "raman_active": true, "kinetic_energy": "O 93%"}, {"frequency_cm-1": 361, "symmetry": "A2", "relative_intensity": null, "raman_active": true, "kinetic_energy": "O 85%"}, {"frequency_cm-1": 391, "symmetry": "A1 (∥ c)", "relative_intensity": 12, "raman_active": true, "kinetic_energy": "O 98%"}, {"frequency_cm-1": 407, "symmetry": "B1 (∥ a)", "relative_intensity": 0, "raman_active": true, "kinetic_energy": "O 93%"}, {"frequency_cm-1": 413, "symmetry": "B2 (∥ b)", "relative_intensity": 0, "raman_active": true, "kinetic_energy": "O 96%"}, {"frequency_cm-1": 434, "symmetry": "A2", "relative_intensity": null, "raman_active": true, "kinetic_energy": "O 97%"}, {"frequency_cm-1": 464, "symmetry": "B1 (∥ a)", "relative_intensity": 0, "raman_active": true, "kinetic_energy": "O 98%", "motion": "stretches In–O"}, {"frequency_cm-1": 492, "symmetry": "A1 (∥ c)", "relative_intensity": 13, "raman_active": true, "kinetic_energy": "O 96%", "motion": "stretches In–O"}, {"frequency_cm-1": 529, "symmetry": "B2 (∥ b)", "relative_intensity": 19, "raman_active": true, "kinetic_energy": "O 94%", "motion": "stretches In–O"}, {"frequency_cm-1": 560, "symmetry": "A2", "relative_intensity": null, "raman_active": true, "kinetic_energy": "O 92%", "motion": "stretches In–O"}, {"frequency_cm-1": 579, "symmetry": "A1 (∥ c)", "relative_intensity": 32, "raman_active": true, "kinetic_energy": "O 94%", "motion": "stretches In–O"}, {"frequency_cm-1": 584, "symmetry": "B1 (∥ a)", "relative_intensity": 41, "raman_active": true, "kinetic_energy": "O 91%", "motion": "stretches In–O"}, {"frequency_cm-1": 604, "symmetry": "B2 (∥ b)", "relative_intensity": 21, "raman_active": true, "kinetic_energy": "O 97%", "motion": "stretches In–O"}, {"frequency_cm-1": 621, "symmetry": "B2 (∥ b)", "relative_intensity": 8, "raman_active": true, "kinetic_energy": "O 96%", "motion": "stretches In–O"}, {"frequency_cm-1": 633, "symmetry": "A1 (∥ c)", "relative_intensity": 0, "raman_active": true, "kinetic_energy": "O 95%", "motion": "stretches In–O"}, {"frequency_cm-1": 680, "symmetry": "A2", "relative_intensity": null, "raman_active": true, "kinetic_energy": "O 99%", "motion": "stretches In–O"}]}, "ground_state": {"method": "r²SCAN", "program": "dft", "energy_above_hull_meV_per_atom": 101, "magnetic_order": "none"}, "notes_on_the_results": {"notes": ["The Born charges, as means over directions and each element's atoms, are 2.39 for Ca, 3.08 for In and −2.19 for O. A line's dipole needn't follow from the mean Born charges, since their principal values run from −2.73 to −1.79 for O.", "In this method a strain lowers the structure's energy, so it is mechanically unstable, and these values are for it undistorted.", "The remaining notes are on the crystal's structure and ground state.", "Another structure of this formula, one from the Materials Project in space group Pnma, lies 31 meV per atom below the crystal."]}, "run_times": {"this_property": ["r²SCAN DFPT Γ-point phonons, permittivity and Born charges with their ground state (18 atoms, 64 k-points, further k-points of its own for the field's response): 2.5 min on 16 vCPUs (Intel Xeon)."]}}